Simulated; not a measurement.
{"material": "amorphous Sr₀.₈Dy₀.₂O₁.₁ on GaN", "family": "amorphous insulators on GaN and silicon carbide", "design": {"channel": "GaN", "host": "Sr", "guest": "Dy", "share": 0.2, "nitrogen": 0}, "what": "one periodic stack of amorphous Sr₀.₈Dy₀.₂O₁.₁ and GaN(0001), with two interfaces", "formula": "Dy10Ga120Sr40H18N120O64", "method": "Quenched from the melt with the learned potential PET-MAD, and partly relaxed in r²SCAN (our DFT code) with the channel's inner planes held. The barriers use this stack's line-up, HSE06 edges for the channel, and dielectric-dependent PBE0 edges for the vibrating glass. The channel is two mirrored halves, whose backs are capped with hydrogen and face each other across a gap.", "check_against_measurements": {"summary": "Barriers for holes were compared with 18 photoemission values from three groups, mostly of simple oxides on GaN. A change of insulator within one group's values was 0.63 eV off, against 1.03 eV for predicting no change, but among the metal oxides alone it was hardly better than predicting no change. Barriers for electrons failed the same check (1.6 eV off, no better than no change), and oxynitrides, the interface's own dipole and the other properties are unchecked.", "properties": {"barrier for holes": {"bar": "missed, with an error in a change of 0.63 eV, where 0.5 was allowed and predicting no change gives 1.03", "least_change_taken_as_resolved": "0.65 eV"}}, "failed": {"barrier for electrons": "an error in a change of 1.63 eV, against a bar of 0.50 and 1.60 for predicting no change"}}, "known_limit": "Against 12 measured cases on GaN and SiC, ten of this method's conduction edges were within about 0.8 eV, as often high as low. MgO's was about 3 eV too low, and that of an oxide of Al and Ti 1.5 eV too high. So a change in the barrier for electrons between insulators was no better than predicting none. Where our DFT code holds a lanthanide's 4f shell in the core, it uses pslibrary's PAW files with an added f projector. That projector was set by agreement with VASP, so a repeat in VASP isn't wholly independent.", "caveats": ["The learned potential treated Dy as Y. DFT has Dy with its 4f shell in the core, so the edges leave out any 4f levels.", "By our own rule, a cell is partly crystallised if its cations' strongest Bragg peak is over half a perfect crystal's. Glassy ones have 0.15 to 0.4 of it, and some lie between.", "The hybrid's gaps of these glasses can miss those of real films by about 2 eV either way. Silica's is 9.9 eV against a measured 8.9 (Afanas'ev and Stesmans, 2000), and MgO's barriers on GaN are 2.3 eV for holes and 0.1 for electrons, against a measured 1.2 and 2.8 (Supardan and colleagues, 2019)."], "quench_ps": 13.8, "partly_crystallised": false, "strongest_bragg_peak_of_the_cations": 0.3, "barriers_ev": {"electrons": 0.849, "holes": 0.541}, "r2scan_gap_at_one_k_point_ev": 1.94, "largest_force_left_ev_angstrom": 0.313, "structure_from_learned_potential": {"lattice_angstrom": [[9.567, 5.524, 0.0], [-9.567, 5.524, 0.0], [0.0, 0.0, 52.186]], "sites_fractional": [["Ga", 0.0022, 0.4985, 0.5408], ["Ga", 0.1663, 0.8365, 0.5258], ["Ga", 0.0036, 0.0095, 0.5391], ["Ga", 0.1889, 0.339, 0.5383], ["Ga", 0.3321, 0.6737, 0.5403], ["Ga", 0.3279, 0.1578, 0.5394], ["Ga", 0.4747, 0.4814, 0.535], ["Ga", 0.661, 0.8228, 0.54], ["Ga", 0.5028, 0.9965, 0.5393], ["Ga", 0.6641, 0.3407, 0.5383], ["Ga", 0.8373, 0.667, 0.5418], ["Ga", 0.8353, 0.1651, 0.5322], ["N", 0.1625, 0.6652, 0.525], ["N", 0.34, 0.9996, 0.524], ["N", 0.1703, 0.1676, 0.5247], ["N", 0.329, 0.5128, 0.5232], ["N", 0.5019, 0.8328, 0.5259], ["N", 0.4925, 0.3241, 0.5246], ["N", 0.6606, 0.6529, 0.5276], ["N", 0.828, 0.9934, 0.5258], ["N", 0.6689, 0.1712, 0.5264], ["N", 0.8371, 0.5013, 0.5267], ["N", 0.9968, 0.8377, 0.5256], ["N", 0.0087, 0.3324, 0.5277], ["Ga", 0.1669, 0.6623, 0.4873], ["Ga", 0.3383, 0.0044, 0.4867], ["Ga", 0.1676, 0.1669, 0.488], ["Ga", 0.3328, 0.502, 0.4869], ["Ga", 0.5001, 0.8326, 0.4888], ["Ga", 0.4991, 0.3319, 0.4877], ["Ga", 0.666, 0.6646, 0.4892], ["Ga", 0.832, 0.9971, 0.4878], ["Ga", 0.6654, 0.1674, 0.488], ["Ga", 0.8343, 0.5009, 0.4891], ["Ga", 0.9948, 0.8334, 0.4873], ["Ga", 0.0033, 0.3351, 0.4883], ["N", 0.0, 0.5, 0.4756], ["N", 0.1667, 0.8333, 0.4756], ["N", 0.0, 0.0, 0.4756], ["N", 0.1667, 0.3333, 0.4756], ["N", 0.3333, 0.6667, 0.4756], ["N", 0.3333, 0.1667, 0.4756], ["N", 0.5, 0.5, 0.4756], ["N", 0.6667, 0.8333, 0.4756], ["N", 0.5, 0.0, 0.4756], ["N", 0.6667, 0.3333, 0.4756], ["N", 0.8333, 0.6667, 0.4756], ["N", 0.8333, 0.1667, 0.4756], ["Ga", 0.0, 0.5, 0.4381], ["Ga", 0.1667, 0.8333, 0.4381], ["Ga", 0.0, 0.0, 0.4381], ["Ga", 0.1667, 0.3333, 0.4381], ["Ga", 0.3333, 0.6667, 0.4381], ["Ga", 0.3333, 0.1667, 0.4381], ["Ga", 0.5, 0.5, 0.4381], ["Ga", 0.6667, 0.8333, 0.4381], ["Ga", 0.5, 0.0, 0.4381], ["Ga", 0.6667, 0.3333, 0.4381], ["Ga", 0.8333, 0.6667, 0.4381], ["Ga", 0.8333, 0.1667, 0.4381], ["N", 0.1667, 0.6667, 0.4258], ["N", 0.3333, 1.0, 0.4258], ["N", 0.1667, 0.1667, 0.4258], ["N", 0.3333, 0.5, 0.4258], ["N", 0.5, 0.8333, 0.4258], ["N", 0.5, 0.3333, 0.4258], ["N", 0.6667, 0.6667, 0.4258], ["N", 0.8333, 1.0, 0.4258], ["N", 0.6667, 0.1667, 0.4258], ["N", 0.8333, 0.5, 0.4258], ["N", 0.0, 0.8333, 0.4258], ["N", 1.0, 0.3333, 0.4258], ["Ga", 0.1667, 0.6667, 0.3883], ["Ga", 0.3333, 1.0, 0.3883], ["Ga", 0.1667, 0.1667, 0.3883], ["Ga", 0.3333, 0.5, 0.3883], ["Ga", 0.5, 0.8333, 0.3883], ["Ga", 0.5, 0.3333, 0.3883], ["Ga", 0.6667, 0.6667, 0.3883], ["Ga", 0.8333, 1.0, 0.3883], ["Ga", 0.6667, 0.1667, 0.3883], ["Ga", 0.8333, 0.5, 0.3883], ["Ga", 0.0, 0.8333, 0.3883], ["Ga", 1.0, 0.3333, 0.3883], ["N", 0.0, 0.5, 0.3761], ["N", 0.1667, 0.8333, 0.3761], ["N", 0.0, 0.0, 0.3761], ["N", 0.1667, 0.3333, 0.3761], ["N", 0.3333, 0.6667, 0.3761], ["N", 0.3333, 0.1667, 0.3761], ["N", 0.5, 0.5, 0.3761], ["N", 0.6667, 0.8333, 0.3761], ["N", 0.5, 0.0, 0.3761], ["N", 0.6667, 0.3333, 0.3761], ["N", 0.8333, 0.6667, 0.3761], ["N", 0.8333, 0.1667, 0.3761], ["Ga", 0.0, 0.5, 0.3386], ["Ga", 0.1667, 0.8333, 0.3386], ["Ga", 0.0, 0.0, 0.3386], ["Ga", 0.1667, 0.3333, 0.3386], ["Ga", 0.3333, 0.6667, 0.3386], ["Ga", 0.3333, 0.1667, 0.3386], ["Ga", 0.5, 0.5, 0.3386], ["Ga", 0.6667, 0.8333, 0.3386], ["Ga", 0.5, 0.0, 0.3386], ["Ga", 0.6667, 0.3333, 0.3386], ["Ga", 0.8333, 0.6667, 0.3386], ["Ga", 0.8333, 0.1667, 0.3386], ["N", 0.1667, 0.6667, 0.3263], ["N", 0.3333, 1.0, 0.3263], ["N", 0.1667, 0.1667, 0.3263], ["N", 0.3333, 0.5, 0.3263], ["N", 0.5, 0.8333, 0.3263], ["N", 0.5, 0.3333, 0.3263], ["N", 0.6667, 0.6667, 0.3263], ["N", 0.8333, 1.0, 0.3263], ["N", 0.6667, 0.1667, 0.3263], ["N", 0.8333, 0.5, 0.3263], ["N", 0.0, 0.8333, 0.3263], ["N", 1.0, 0.3333, 0.3263], ["H", 0.3333, 1.0, 0.3068], ["H", 0.1667, 0.1667, 0.3068], ["H", 0.3333, 0.5, 0.3068], ["H", 0.5, 0.8333, 0.3068], ["H", 0.6667, 0.6667, 0.3068], ["H", 0.6667, 0.1667, 0.3068], ["H", 0.8333, 0.5, 0.3068], ["H", 0.0, 0.8333, 0.3068], ["H", 1.0, 0.3333, 0.3068], ["Ga", 0.0131, 0.5041, 0.9983], ["Ga", 0.1667, 0.838, 0.0077], ["Ga", 0.0046, 0.0014, 0.9983], ["Ga", 0.1598, 0.3236, 0.9986], ["Ga", 0.34, 0.6667, 0.005], ["Ga", 0.3387, 0.1732, 0.9981], ["Ga", 0.4979, 0.5112, 0.998], ["Ga", 0.685, 0.8402, 0.998], ["Ga", 0.4902, 0.9826, 0.9995], ["Ga", 0.6633, 0.3335, 0.9995], ["Ga", 0.8371, 0.6546, 0.9977], ["Ga", 0.8279, 0.1764, 0.9992], ["N", 0.1741, 0.6728, 0.0128], ["N", 0.3351, 0.0042, 0.0125], ["N", 0.1706, 0.1652, 0.012], ["N", 0.3244, 0.4935, 0.0126], ["N", 0.5101, 0.829, 0.0127], ["N", 0.499, 0.3421, 0.0116], ["N", 0.6752, 0.668, 0.0108], ["N", 0.8423, 0.0121, 0.0115], ["N", 0.6525, 0.1585, 0.0118], ["N", 0.8402, 0.4934, 0.012], ["N", 0.9954, 0.8294, 0.0124], ["N", 0.0018, 0.3352, 0.012], ["Ga", 0.166, 0.6649, 0.0511], ["Ga", 0.3363, 0.0038, 0.0504], ["Ga", 0.1673, 0.1664, 0.0492], ["Ga", 0.3323, 0.4969, 0.0501], ["Ga", 0.5033, 0.8344, 0.0503], ["Ga", 0.5, 0.3349, 0.049], ["Ga", 0.6678, 0.6667, 0.0486], ["Ga", 0.8349, 0.0023, 0.0489], ["Ga", 0.6655, 0.1663, 0.0493], ["Ga", 0.8341, 0.499, 0.0492], ["Ga", 0.9961, 0.8328, 0.0502], ["Ga", 0.0003, 0.3332, 0.0493], ["N", 0.0, 0.5, 0.062], ["N", 0.1667, 0.8333, 0.062], ["N", 0.0, 0.0, 0.062], ["N", 0.1667, 0.3333, 0.062], ["N", 0.3333, 0.6667, 0.062], ["N", 0.3333, 0.1667, 0.062], ["N", 0.5, 0.5, 0.062], ["N", 0.6667, 0.8333, 0.062], ["N", 0.5, 0.0, 0.062], ["N", 0.6667, 0.3333, 0.062], ["N", 0.8333, 0.6667, 0.062], ["N", 0.8333, 0.1667, 0.062], ["Ga", 0.0, 0.5, 0.0995], ["Ga", 0.1667, 0.8333, 0.0995], ["Ga", 0.0, 0.0, 0.0995], ["Ga", 0.1667, 0.3333, 0.0995], ["Ga", 0.3333, 0.6667, 0.0995], ["Ga", 0.3333, 0.1667, 0.0995], ["Ga", 0.5, 0.5, 0.0995], ["Ga", 0.6667, 0.8333, 0.0995], ["Ga", 0.5, 0.0, 0.0995], ["Ga", 0.6667, 0.3333, 0.0995], ["Ga", 0.8333, 0.6667, 0.0995], ["Ga", 0.8333, 0.1667, 0.0995], ["N", 0.1667, 0.6667, 0.1118], ["N", 0.3333, 1.0, 0.1118], ["N", 0.1667, 0.1667, 0.1118], ["N", 0.3333, 0.5, 0.1118], ["N", 0.5, 0.8333, 0.1118], ["N", 0.5, 0.3333, 0.1118], ["N", 0.6667, 0.6667, 0.1118], ["N", 0.8333, 1.0, 0.1118], ["N", 0.6667, 0.1667, 0.1118], ["N", 0.8333, 0.5, 0.1118], ["N", 0.0, 0.8333, 0.1118], ["N", 1.0, 0.3333, 0.1118], ["Ga", 0.1667, 0.6667, 0.1493], ["Ga", 0.3333, 1.0, 0.1493], ["Ga", 0.1667, 0.1667, 0.1493], ["Ga", 0.3333, 0.5, 0.1493], ["Ga", 0.5, 0.8333, 0.1493], ["Ga", 0.5, 0.3333, 0.1493], ["Ga", 0.6667, 0.6667, 0.1493], ["Ga", 0.8333, 1.0, 0.1493], ["Ga", 0.6667, 0.1667, 0.1493], ["Ga", 0.8333, 0.5, 0.1493], ["Ga", 0.0, 0.8333, 0.1493], ["Ga", 1.0, 0.3333, 0.1493], ["N", 0.0, 0.5, 0.1616], ["N", 0.1667, 0.8333, 0.1616], ["N", 0.0, 0.0, 0.1616], ["N", 0.1667, 0.3333, 0.1616], ["N", 0.3333, 0.6667, 0.1616], ["N", 0.3333, 0.1667, 0.1616], ["N", 0.5, 0.5, 0.1616], ["N", 0.6667, 0.8333, 0.1616], ["N", 0.5, 0.0, 0.1616], ["N", 0.6667, 0.3333, 0.1616], ["N", 0.8333, 0.6667, 0.1616], ["N", 0.8333, 0.1667, 0.1616], ["Ga", 0.0, 0.5, 0.1991], ["Ga", 0.1667, 0.8333, 0.1991], ["Ga", 0.0, 0.0, 0.1991], ["Ga", 0.1667, 0.3333, 0.1991], ["Ga", 0.3333, 0.6667, 0.1991], ["Ga", 0.3333, 0.1667, 0.1991], ["Ga", 0.5, 0.5, 0.1991], ["Ga", 0.6667, 0.8333, 0.1991], ["Ga", 0.5, 0.0, 0.1991], ["Ga", 0.6667, 0.3333, 0.1991], ["Ga", 0.8333, 0.6667, 0.1991], ["Ga", 0.8333, 0.1667, 0.1991], ["N", 0.1667, 0.6667, 0.2113], ["N", 0.3333, 1.0, 0.2113], ["N", 0.1667, 0.1667, 0.2113], ["N", 0.3333, 0.5, 0.2113], ["N", 0.5, 0.8333, 0.2113], ["N", 0.5, 0.3333, 0.2113], ["N", 0.6667, 0.6667, 0.2113], ["N", 0.8333, 1.0, 0.2113], ["N", 0.6667, 0.1667, 0.2113], ["N", 0.8333, 0.5, 0.2113], ["N", 0.0, 0.8333, 0.2113], ["N", 1.0, 0.3333, 0.2113], ["H", 0.3333, 1.0, 0.2309], ["H", 0.1667, 0.1667, 0.2309], ["H", 0.3333, 0.5, 0.2309], ["H", 0.5, 0.8333, 0.2309], ["H", 0.6667, 0.6667, 0.2309], ["H", 0.6667, 0.1667, 0.2309], ["H", 0.8333, 0.5, 0.2309], ["H", 0.0, 0.8333, 0.2309], ["H", 1.0, 0.3333, 0.2309], ["Sr", 0.5905, 0.3139, 0.8322], ["Sr", 0.8727, 0.1068, 0.9389], ["Sr", 0.6207, 0.9647, 0.8269], ["O", 0.6365, 0.3615, 0.5726], ["Sr", 0.6003, 0.1377, 0.8865], ["O", 0.1996, 0.5673, 0.8515], ["Sr", 0.2866, 0.9642, 0.6505], ["Sr", 0.402, 0.5307, 0.7152], ["O", 0.3042, 0.0944, 0.5724], ["O", 0.6952, 0.5368, 0.6303], ["O", 0.4391, 0.8059, 0.7937], ["O", 0.9768, 0.6261, 0.7], ["Dy", 0.8285, 0.4488, 0.7757], ["O", 0.077, 0.5366, 0.964], ["Sr", 0.8107, 0.5783, 0.8856], ["O", 0.5542, 0.0121, 0.7433], ["O", 0.4982, 0.073, 0.845], ["Sr", 0.2443, 0.6466, 0.7612], ["Sr", 0.5666, 0.2249, 0.7272], ["O", 0.7717, 0.1062, 0.6782], ["O", 0.5624, 0.7873, 0.8591], ["O", 0.3086, 0.6949, 0.7091], ["Sr", 0.0335, 0.6027, 0.8253], ["Sr", 0.8702, 0.8012, 0.9382], ["O", 0.8342, 0.4436, 0.8501], ["O", 0.8367, 0.0975, 0.8565], ["Sr", 0.351, 0.7933, 0.8772], ["Dy", 0.5076, 0.1681, 0.5939], ["O", 0.5169, 0.0032, 0.5739], ["O", 0.3091, 0.6631, 0.9158], ["O", 0.984, 0.123, 0.6298], ["Sr", 0.4436, 0.5449, 0.8794], ["Sr", 0.2001, 0.1994, 0.6015], ["O", 0.3511, 0.9907, 0.907], ["O", 0.4657, 0.4321, 0.6778], ["O", 0.1622, 0.7547, 0.6241], ["Sr", 0.0745, 0.4753, 0.6925], ["Sr", 0.9754, 0.0462, 0.8255], ["O", 0.6684, 0.9881, 0.9098], ["O", 0.6817, 0.2216, 0.6217], ["O", 0.8756, 0.6913, 0.5762], ["Dy", 0.1874, 0.1568, 0.939], ["O", 0.6171, 0.2902, 0.7877], ["O", 0.7434, 0.4605, 0.7398], ["O", 0.962, 0.8537, 0.7346], ["O", 0.115, 0.0618, 0.7891], ["O", 0.3808, 0.2661, 0.7372], ["Sr", 0.1181, 0.9378, 0.8848], ["Dy", 0.8494, 0.2059, 0.6422], ["O", 0.4423, 0.0924, 0.6873], ["Sr", 0.1853, 0.5429, 0.6128], ["O", 0.4682, 0.5635, 0.9658], ["Sr", 0.9473, 0.6724, 0.6575], ["Sr", 0.6338, 0.8553, 0.7632], ["Sr", 0.5141, 0.8278, 0.6041], ["O", 0.5101, 0.4899, 0.8367], ["Sr", 0.7312, 0.696, 0.8256], ["Sr", 0.1533, 0.7926, 0.5818], ["Sr", 0.9763, 0.3505, 0.8715], ["O", 0.6912, 0.8411, 0.6363], ["Sr", 0.5658, 0.5456, 0.5908], ["Dy", 0.012, 0.8545, 0.7737], ["O", 0.4282, 0.9079, 0.9668], ["Sr", 0.5405, 0.9446, 0.6991], ["O", 0.766, 0.7125, 0.6799], ["Dy", 0.5864, 0.6221, 0.6522], ["Dy", 0.1878, 0.4593, 0.9353], ["O", 0.1373, 0.2887, 0.9635], ["Sr", 0.3564, 0.5748, 0.8164], ["Sr", 0.8592, 0.8916, 0.602], ["O", 0.3149, 0.6965, 0.5742], ["O", 0.0011, 0.0229, 0.91], ["Sr", 0.5275, 0.1241, 0.9447], ["O", 0.0136, 0.056, 0.5722], ["O", 0.3039, 0.3601, 0.9157], ["O", 0.7305, 0.879, 0.9643], ["O", 0.6509, 0.3533, 0.9652], ["O", 0.3382, 0.3858, 0.5643], ["O", 0.0205, 0.5056, 0.5752], ["Sr", 0.1734, 0.2508, 0.7568], ["O", 0.6936, 0.3625, 0.912], ["O", 0.6557, 0.794, 0.5744], ["Sr", 0.2, 0.784, 0.9393], ["O", 0.8675, 0.6432, 0.7945], ["O", 0.6632, 0.6758, 0.9048], ["O", 0.1907, 0.8375, 0.7629], ["O", 0.355, 0.1745, 0.9626], ["Sr", 0.5713, 0.3032, 0.656], ["Sr", 0.2688, 0.2093, 0.6929], ["O", 0.3328, 0.4826, 0.7726], ["O", 0.8086, 0.2293, 0.9663], ["Sr", 0.5322, 0.4522, 0.7669], ["O", 0.9833, 0.3579, 0.9174], ["O", 0.0164, 0.7307, 0.9083], ["O", 0.6216, 0.6619, 0.7389], ["O", 0.422, 0.5831, 0.6216], ["O", 0.1025, 0.942, 0.6742], ["O", 0.9071, 0.8443, 0.8561], ["Sr", 0.1656, 0.8452, 0.7145], ["Dy", 0.7629, 0.9059, 0.882], ["O", 0.1601, 0.3321, 0.7126], ["Sr", 0.8349, 0.4697, 0.6028], ["Sr", 0.8864, 0.9619, 0.6705], ["Sr", 0.4129, 0.0095, 0.7804], ["O", 0.0351, 0.491, 0.7864], ["O", 0.0367, 0.992, 0.9643], ["Sr", 0.5388, 0.4412, 0.9374], ["Sr", 0.5283, 0.7807, 0.9398], ["Dy", 0.8003, 0.6586, 0.7183], ["O", 0.3814, 0.1744, 0.6261], ["Dy", 0.8546, 0.427, 0.945], ["O", 0.777, 0.898, 0.801], ["O", 0.8726, 0.6315, 0.964], ["O", 0.9808, 0.4355, 0.6455]]}, "structure_after_r2scan": {"lattice_angstrom": [[9.567, 5.524, 0.0], [-9.567, 5.524, 0.0], [0.0, 0.0, 52.186]], "sites_fractional": [["Ga", 0.9998, 0.4976, 0.5409], ["Ga", 0.1661, 0.8371, 0.5264], ["Ga", 0.0022, 0.0102, 0.5392], ["Ga", 0.1874, 0.3386, 0.5384], ["Ga", 0.33, 0.6727, 0.5405], ["Ga", 0.3259, 0.1573, 0.5394], ["Ga", 0.4739, 0.4811, 0.5353], ["Ga", 0.659, 0.8221, 0.54], ["Ga", 0.5017, 0.9961, 0.5394], ["Ga", 0.6626, 0.3403, 0.5386], ["Ga", 0.835, 0.6666, 0.5418], ["Ga", 0.8348, 0.1644, 0.533], ["N", 0.161, 0.665, 0.5251], ["N", 0.3394, 0.9997, 0.524], ["N", 0.1689, 0.1675, 0.5246], ["N", 0.3284, 0.5122, 0.5232], ["N", 0.5, 0.8321, 0.526], ["N", 0.4914, 0.3239, 0.5247], ["N", 0.6592, 0.6528, 0.5275], ["N", 0.8263, 0.9927, 0.5257], ["N", 0.6684, 0.1711, 0.5267], ["N", 0.8353, 0.501, 0.5267], ["N", 0.9964, 0.8379, 0.5258], ["N", 0.0075, 0.3324, 0.5277], ["Ga", 0.1667, 0.6624, 0.4875], ["Ga", 0.3382, 0.0042, 0.4869], ["Ga", 0.1675, 0.1671, 0.488], ["Ga", 0.3327, 0.5021, 0.4871], ["Ga", 0.4998, 0.8326, 0.4889], ["Ga", 0.4989, 0.3318, 0.4878], ["Ga", 0.6657, 0.6645, 0.4893], ["Ga", 0.8317, 0.9972, 0.488], ["Ga", 0.6655, 0.1675, 0.4883], ["Ga", 0.8339, 0.5008, 0.4892], ["Ga", 0.9948, 0.8335, 0.4876], ["Ga", 0.0032, 0.3349, 0.4886], ["N", 0.0, 0.5, 0.4756], ["N", 0.1667, 0.8333, 0.4756], ["N", 0.0, 0.0, 0.4756], ["N", 0.1667, 0.3333, 0.4756], ["N", 0.3333, 0.6667, 0.4756], ["N", 0.3333, 0.1667, 0.4756], ["N", 0.5, 0.5, 0.4756], ["N", 0.6667, 0.8333, 0.4756], ["N", 0.5, 0.0, 0.4756], ["N", 0.6667, 0.3333, 0.4756], ["N", 0.8333, 0.6667, 0.4756], ["N", 0.8333, 0.1667, 0.4756], ["Ga", 0.0, 0.5, 0.4381], ["Ga", 0.1667, 0.8333, 0.4381], ["Ga", 0.0, 0.0, 0.4381], ["Ga", 0.1667, 0.3333, 0.4381], ["Ga", 0.3333, 0.6667, 0.4381], ["Ga", 0.3333, 0.1667, 0.4381], ["Ga", 0.5, 0.5, 0.4381], ["Ga", 0.6667, 0.8333, 0.4381], ["Ga", 0.5, 0.0, 0.4381], ["Ga", 0.6667, 0.3333, 0.4381], ["Ga", 0.8333, 0.6667, 0.4381], ["Ga", 0.8333, 0.1667, 0.4381], ["N", 0.1667, 0.6667, 0.4258], ["N", 0.3333, 1.0, 0.4258], ["N", 0.1667, 0.1667, 0.4258], ["N", 0.3333, 0.5, 0.4258], ["N", 0.5, 0.8333, 0.4258], ["N", 0.5, 0.3333, 0.4258], ["N", 0.6667, 0.6667, 0.4258], ["N", 0.8333, 1.0, 0.4258], ["N", 0.6667, 0.1667, 0.4258], ["N", 0.8333, 0.5, 0.4258], ["N", 0.0, 0.8333, 0.4258], ["N", 1.0, 0.3333, 0.4258], ["Ga", 0.1667, 0.6667, 0.3883], ["Ga", 0.3333, 1.0, 0.3883], ["Ga", 0.1667, 0.1667, 0.3883], ["Ga", 0.3333, 0.5, 0.3883], ["Ga", 0.5, 0.8333, 0.3883], ["Ga", 0.5, 0.3333, 0.3883], ["Ga", 0.6667, 0.6667, 0.3883], ["Ga", 0.8333, 1.0, 0.3883], ["Ga", 0.6667, 0.1667, 0.3883], ["Ga", 0.8333, 0.5, 0.3883], ["Ga", 0.0, 0.8333, 0.3883], ["Ga", 1.0, 0.3333, 0.3883], ["N", 0.0, 0.5, 0.3761], ["N", 0.1667, 0.8333, 0.3761], ["N", 0.0, 0.0, 0.3761], ["N", 0.1667, 0.3333, 0.3761], ["N", 0.3333, 0.6667, 0.3761], ["N", 0.3333, 0.1667, 0.3761], ["N", 0.5, 0.5, 0.3761], ["N", 0.6667, 0.8333, 0.3761], ["N", 0.5, 0.0, 0.3761], ["N", 0.6667, 0.3333, 0.3761], ["N", 0.8333, 0.6667, 0.3761], ["N", 0.8333, 0.1667, 0.3761], ["Ga", 0.0, 0.5, 0.3386], ["Ga", 0.1667, 0.8333, 0.3386], ["Ga", 0.0, 0.0, 0.3386], ["Ga", 0.1667, 0.3333, 0.3386], ["Ga", 0.3333, 0.6667, 0.3386], ["Ga", 0.3333, 0.1667, 0.3386], ["Ga", 0.5, 0.5, 0.3386], ["Ga", 0.6667, 0.8333, 0.3386], ["Ga", 0.5, 0.0, 0.3386], ["Ga", 0.6667, 0.3333, 0.3386], ["Ga", 0.8333, 0.6667, 0.3386], ["Ga", 0.8333, 0.1667, 0.3386], ["N", 0.1667, 0.6667, 0.3263], ["N", 0.3333, 1.0, 0.3263], ["N", 0.1667, 0.1667, 0.3263], ["N", 0.3333, 0.5, 0.3263], ["N", 0.5, 0.8333, 0.3263], ["N", 0.5, 0.3333, 0.3263], ["N", 0.6667, 0.6667, 0.3263], ["N", 0.8333, 1.0, 0.3263], ["N", 0.6667, 0.1667, 0.3263], ["N", 0.8333, 0.5, 0.3263], ["N", 0.0, 0.8333, 0.3263], ["N", 1.0, 0.3333, 0.3263], ["H", 0.3333, 1.0, 0.3068], ["H", 0.1667, 0.1667, 0.3068], ["H", 0.3333, 0.5, 0.3068], ["H", 0.5, 0.8333, 0.3068], ["H", 0.6667, 0.6667, 0.3068], ["H", 0.6667, 0.1667, 0.3068], ["H", 0.8333, 0.5, 0.3068], ["H", 0.0, 0.8333, 0.3068], ["H", 1.0, 0.3333, 0.3068], ["Ga", 0.0089, 0.5008, 0.9983], ["Ga", 0.1675, 0.8385, 0.0072], ["Ga", 0.0033, 0.0001, 0.9983], ["Ga", 0.1577, 0.322, 0.9981], ["Ga", 0.3376, 0.6657, 0.0048], ["Ga", 0.3369, 0.1745, 0.9979], ["Ga", 0.4975, 0.5109, 0.9984], ["Ga", 0.6814, 0.8409, 0.9981], ["Ga", 0.4894, 0.9844, 0.9987], ["Ga", 0.6602, 0.3303, 0.9991], ["Ga", 0.8363, 0.6542, 0.9982], ["Ga", 0.8281, 0.1769, 0.9994], ["N", 0.1714, 0.6712, 0.0126], ["N", 0.3348, 0.0057, 0.0123], ["N", 0.1686, 0.1645, 0.0119], ["N", 0.3232, 0.4927, 0.0125], ["N", 0.5071, 0.8295, 0.0125], ["N", 0.4982, 0.3418, 0.0117], ["N", 0.6745, 0.6693, 0.0109], ["N", 0.8415, 0.0116, 0.0114], ["N", 0.6521, 0.1577, 0.0119], ["N", 0.8371, 0.4912, 0.0121], ["N", 0.9957, 0.8288, 0.0124], ["N", 0.0019, 0.335, 0.0123], ["Ga", 0.1657, 0.6649, 0.0508], ["Ga", 0.3364, 0.0041, 0.0501], ["Ga", 0.1671, 0.1665, 0.049], ["Ga", 0.3318, 0.4965, 0.0499], ["Ga", 0.5031, 0.8346, 0.05], ["Ga", 0.4998, 0.3348, 0.0489], ["Ga", 0.6678, 0.6671, 0.0486], ["Ga", 0.835, 0.0025, 0.0488], ["Ga", 0.6651, 0.166, 0.0491], ["Ga", 0.8335, 0.4983, 0.0491], ["Ga", 0.9964, 0.8328, 0.0501], ["Ga", 0.0005, 0.3332, 0.0492], ["N", 0.0, 0.5, 0.062], ["N", 0.1667, 0.8333, 0.062], ["N", 0.0, 0.0, 0.062], ["N", 0.1667, 0.3333, 0.062], ["N", 0.3333, 0.6667, 0.062], ["N", 0.3333, 0.1667, 0.062], ["N", 0.5, 0.5, 0.062], ["N", 0.6667, 0.8333, 0.062], ["N", 0.5, 0.0, 0.062], ["N", 0.6667, 0.3333, 0.062], ["N", 0.8333, 0.6667, 0.062], ["N", 0.8333, 0.1667, 0.062], ["Ga", 0.0, 0.5, 0.0995], ["Ga", 0.1667, 0.8333, 0.0995], ["Ga", 0.0, 0.0, 0.0995], ["Ga", 0.1667, 0.3333, 0.0995], ["Ga", 0.3333, 0.6667, 0.0995], ["Ga", 0.3333, 0.1667, 0.0995], ["Ga", 0.5, 0.5, 0.0995], ["Ga", 0.6667, 0.8333, 0.0995], ["Ga", 0.5, 0.0, 0.0995], ["Ga", 0.6667, 0.3333, 0.0995], ["Ga", 0.8333, 0.6667, 0.0995], ["Ga", 0.8333, 0.1667, 0.0995], ["N", 0.1667, 0.6667, 0.1118], ["N", 0.3333, 1.0, 0.1118], ["N", 0.1667, 0.1667, 0.1118], ["N", 0.3333, 0.5, 0.1118], ["N", 0.5, 0.8333, 0.1118], ["N", 0.5, 0.3333, 0.1118], ["N", 0.6667, 0.6667, 0.1118], ["N", 0.8333, 1.0, 0.1118], ["N", 0.6667, 0.1667, 0.1118], ["N", 0.8333, 0.5, 0.1118], ["N", 0.0, 0.8333, 0.1118], ["N", 1.0, 0.3333, 0.1118], ["Ga", 0.1667, 0.6667, 0.1493], ["Ga", 0.3333, 1.0, 0.1493], ["Ga", 0.1667, 0.1667, 0.1493], ["Ga", 0.3333, 0.5, 0.1493], ["Ga", 0.5, 0.8333, 0.1493], ["Ga", 0.5, 0.3333, 0.1493], ["Ga", 0.6667, 0.6667, 0.1493], ["Ga", 0.8333, 1.0, 0.1493], ["Ga", 0.6667, 0.1667, 0.1493], ["Ga", 0.8333, 0.5, 0.1493], ["Ga", 0.0, 0.8333, 0.1493], ["Ga", 1.0, 0.3333, 0.1493], ["N", 0.0, 0.5, 0.1616], ["N", 0.1667, 0.8333, 0.1616], ["N", 0.0, 0.0, 0.1616], ["N", 0.1667, 0.3333, 0.1616], ["N", 0.3333, 0.6667, 0.1616], ["N", 0.3333, 0.1667, 0.1616], ["N", 0.5, 0.5, 0.1616], ["N", 0.6667, 0.8333, 0.1616], ["N", 0.5, 0.0, 0.1616], ["N", 0.6667, 0.3333, 0.1616], ["N", 0.8333, 0.6667, 0.1616], ["N", 0.8333, 0.1667, 0.1616], ["Ga", 0.0, 0.5, 0.1991], ["Ga", 0.1667, 0.8333, 0.1991], ["Ga", 0.0, 0.0, 0.1991], ["Ga", 0.1667, 0.3333, 0.1991], ["Ga", 0.3333, 0.6667, 0.1991], ["Ga", 0.3333, 0.1667, 0.1991], ["Ga", 0.5, 0.5, 0.1991], ["Ga", 0.6667, 0.8333, 0.1991], ["Ga", 0.5, 0.0, 0.1991], ["Ga", 0.6667, 0.3333, 0.1991], ["Ga", 0.8333, 0.6667, 0.1991], ["Ga", 0.8333, 0.1667, 0.1991], ["N", 0.1667, 0.6667, 0.2113], ["N", 0.3333, 1.0, 0.2113], ["N", 0.1667, 0.1667, 0.2113], ["N", 0.3333, 0.5, 0.2113], ["N", 0.5, 0.8333, 0.2113], ["N", 0.5, 0.3333, 0.2113], ["N", 0.6667, 0.6667, 0.2113], ["N", 0.8333, 1.0, 0.2113], ["N", 0.6667, 0.1667, 0.2113], ["N", 0.8333, 0.5, 0.2113], ["N", 0.0, 0.8333, 0.2113], ["N", 1.0, 0.3333, 0.2113], ["H", 0.3333, 1.0, 0.2309], ["H", 0.1667, 0.1667, 0.2309], ["H", 0.3333, 0.5, 0.2309], ["H", 0.5, 0.8333, 0.2309], ["H", 0.6667, 0.6667, 0.2309], ["H", 0.6667, 0.1667, 0.2309], ["H", 0.8333, 0.5, 0.2309], ["H", 0.0, 0.8333, 0.2309], ["H", 1.0, 0.3333, 0.2309], ["Sr", 0.5644, 0.3019, 0.8347], ["Sr", 0.8533, 0.1005, 0.9387], ["Sr", 0.6019, 0.9635, 0.8269], ["O", 0.6325, 0.3602, 0.5728], ["Sr", 0.6876, 0.1933, 0.8827], ["O", 0.1919, 0.541, 0.8492], ["Sr", 0.27, 0.9595, 0.6503], ["Sr", 0.3872, 0.5282, 0.7157], ["O", 0.2969, 0.0917, 0.5722], ["O", 0.6831, 0.5308, 0.6309], ["O", 0.4257, 0.8092, 0.7928], ["O", 0.9563, 0.6169, 0.7007], ["Dy", 0.8071, 0.4422, 0.7771], ["O", 0.0674, 0.5304, 0.964], ["Sr", 0.783, 0.5684, 0.8852], ["O", 0.5427, 0.0136, 0.7415], ["O", 0.4979, 0.0708, 0.8531], ["Sr", 0.2238, 0.6368, 0.7614], ["Sr", 0.5572, 0.2267, 0.7249], ["O", 0.7561, 0.1013, 0.6775], ["O", 0.5516, 0.7897, 0.8586], ["O", 0.2895, 0.6888, 0.7101], ["Sr", 0.0178, 0.5773, 0.8261], ["Sr", 0.8476, 0.7906, 0.9389], ["O", 0.8216, 0.4187, 0.8534], ["O", 0.8277, 0.1007, 0.8584], ["Sr", 0.3868, 0.857, 0.8828], ["Dy", 0.5012, 0.1664, 0.5937], ["O", 0.5126, 0.0015, 0.5741], ["O", 0.2926, 0.6585, 0.9158], ["O", 0.9743, 0.1213, 0.6295], ["Sr", 0.417, 0.5528, 0.8793], ["Sr", 0.1956, 0.2018, 0.6013], ["O", 0.2872, 0.9834, 0.9132], ["O", 0.4564, 0.4262, 0.6788], ["O", 0.1471, 0.7466, 0.6245], ["Sr", 0.0607, 0.4706, 0.6931], ["Sr", 0.955, 0.0433, 0.8255], ["O", 0.6329, 0.9834, 0.9088], ["O", 0.6726, 0.22, 0.6216], ["O", 0.8708, 0.6911, 0.5763], ["Dy", 0.1748, 0.1426, 0.9378], ["O", 0.5986, 0.2827, 0.7904], ["O", 0.7235, 0.4567, 0.7413], ["O", 0.9424, 0.8443, 0.736], ["O", 0.0962, 0.0532, 0.7899], ["O", 0.3631, 0.2506, 0.7379], ["Sr", 0.0849, 0.9198, 0.8854], ["Dy", 0.839, 0.2034, 0.642], ["O", 0.4275, 0.089, 0.6862], ["Sr", 0.1753, 0.5385, 0.6138], ["O", 0.4706, 0.5638, 0.9663], ["Sr", 0.9316, 0.6689, 0.6586], ["Sr", 0.6201, 0.8539, 0.7628], ["Sr", 0.5071, 0.8235, 0.6042], ["O", 0.5005, 0.4865, 0.8384], ["Sr", 0.7151, 0.694, 0.8255], ["Sr", 0.1431, 0.7843, 0.582], ["Sr", 0.005, 0.3519, 0.8716], ["O", 0.6821, 0.8326, 0.6358], ["Sr", 0.5614, 0.5463, 0.5913], ["Dy", 0.9974, 0.8458, 0.7747], ["O", 0.4203, 0.9088, 0.9666], ["Sr", 0.524, 0.9397, 0.6982], ["O", 0.7497, 0.7088, 0.6807], ["Dy", 0.5747, 0.6145, 0.6527], ["Dy", 0.1675, 0.4498, 0.9348], ["O", 0.1303, 0.2827, 0.9631], ["Sr", 0.3556, 0.5775, 0.816], ["Sr", 0.8545, 0.8952, 0.6019], ["O", 0.3089, 0.692, 0.5744], ["O", 0.9681, 0.0079, 0.91], ["Sr", 0.4999, 0.1127, 0.9403], ["O", 0.007, 0.0621, 0.5719], ["O", 0.2797, 0.3519, 0.9149], ["O", 0.7181, 0.8816, 0.9643], ["O", 0.6392, 0.3424, 0.965], ["O", 0.3365, 0.3853, 0.5645], ["O", 0.0131, 0.5045, 0.5755], ["Sr", 0.1561, 0.244, 0.7572], ["O", 0.6801, 0.3639, 0.9128], ["O", 0.6503, 0.7927, 0.5743], ["Sr", 0.1659, 0.7688, 0.9399], ["O", 0.8575, 0.6374, 0.7964], ["O", 0.6438, 0.6801, 0.9054], ["O", 0.1732, 0.8296, 0.7629], ["O", 0.3469, 0.1818, 0.9625], ["Sr", 0.5584, 0.296, 0.6556], ["Sr", 0.2554, 0.2038, 0.6937], ["O", 0.3179, 0.4779, 0.7722], ["O", 0.8148, 0.237, 0.9671], ["Sr", 0.5125, 0.4407, 0.767], ["O", 0.9624, 0.3475, 0.9166], ["O", 0.9806, 0.7109, 0.9092], ["O", 0.6035, 0.6549, 0.7398], ["O", 0.4112, 0.5756, 0.6219], ["O", 0.0851, 0.9322, 0.6745], ["O", 0.8809, 0.8404, 0.8566], ["Sr", 0.1456, 0.8356, 0.715], ["Dy", 0.7454, 0.8982, 0.8825], ["O", 0.149, 0.3289, 0.713], ["Sr", 0.8282, 0.4677, 0.6037], ["Sr", 0.8711, 0.9561, 0.6704], ["Sr", 0.3982, 0.0085, 0.7769], ["O", 0.0117, 0.4753, 0.7858], ["O", 0.0283, 0.9826, 0.9642], ["Sr", 0.5158, 0.4269, 0.9373], ["Sr", 0.511, 0.7707, 0.9405], ["Dy", 0.7813, 0.6531, 0.7192], ["O", 0.3714, 0.1693, 0.6255], ["Dy", 0.8407, 0.4244, 0.9451], ["O", 0.7553, 0.8953, 0.8016], ["O", 0.869, 0.6295, 0.9646], ["O", 0.9685, 0.4302, 0.6458]]}, "definitions": "The barrier for holes is the channel's valence edge less the insulator's, and that for electrons is the insulator's conduction edge less the channel's. By our own rule, the glass's valence edge passes over one filled level for every 20 anions, which in oxides usually puts it 0.2 to 0.7 eV under the highest, and with nitrogen can put it further. Its conduction edge passes over up to as many empty levels that are spread over fewer than ten atoms.", "run_times": ["r²SCAN and HSE06 on the channel's crystal in our DFT code (4 atoms): 11 s on 16 vCPUs (Intel Xeon).", "melt, quench and vibrations of the glass with PET-MAD, 6 runs (105 atoms): 1,818 to 2,003 s each on 4 vCPUs (AMD EPYC).", "r²SCAN relaxation of the glass in our DFT code, 6 runs (105 atoms): 245 to 2,579 s each on 16 vCPUs (Intel Xeon).", "levels of the glass in our DFT code, once with HSE06 and twice with dielectric-dependent PBE0, 6 runs (105 atoms): 452 to 1,452 s each on 16 vCPUs (Intel Xeon).", "melt and quench of the insulator on the channel with PET-MAD, 10 runs (282 atoms): 1,209 to 2,496 s each on 16 vCPUs (AMD EPYC).", "r²SCAN relaxation of the stack in our DFT code, 10 runs (372 atoms): 518 to 2,574 s each on 16 vCPUs (Intel Xeon)."]}